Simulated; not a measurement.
{"material": "rutile TiO₂ with 1 Lu for Ti and 1 F for O in 16 formula units, in the lowest arrangement found, stress-free", "wanted": "its permittivity, soft modes and gap, as a capacitor's dielectric", "series": ["rutile TiO₂ with 1 M for Ti and 1 F for O in 16 formula units, in the lowest arrangement found, stress-free: M changes", "rutile TiO₂ with n times 1 Lu for Ti and 1 F for O, in the lowest arrangement found, stress-free: the share changes", "rutile TiO₂ with 1 Lu for Ti in 16 formula units, made neutral, in the lowest arrangement found, stress-free: what makes it neutral changes"], "method": "Plane-wave PAW DFT in VASP 6.6.1 (a patched build, r10), at 0 K and without spin, in a neutral periodic cell, Ti₁₅LuO₃₁F. It has a cutoff of 600 eV, mostly the GW potentials, a correction for Pulay stress, and 8 k-points, moved a quarter of a step off Γ. The 4f shell of Lu is held in the core. The learned potential PET-MAD relaxed all 8 distinct arrangements of the added and missing atoms. It then searched for distortions from 178 shaken starts, and PBEsol relaxed its lowest 6 minima and went on from the lowest. The arrangements had two searches, of which the second and longer favoured symmetric ones, and replaced the first only if PBEsol put it 3 meV per formula unit lower. Each functional relaxed the atoms and the lattice itself, and went on downhill wherever a vibration at Γ was unstable, alone or with a strain, whose stiffness was taken from the learned potential. So only distortions with this cell's period were tried. Force constants are by central differences: along all 141 directions in PBEsol, and along the soft and polar ones (23 in r²SCAN+rVV10 and 31 in the LDA) in the others, with PBEsol's between the rest. Optical permittivities and Born charges are by perturbation theory, which VASP doesn't have for meta-GGAs. So each permittivity that is labelled r²SCAN+rVV10 has that functional's structure and forces, but PBEsol's optical part and Born charges on that structure. For fields of 1 MV/cm, the atoms are relaxed at fixed strain under the field's forces on their zero-field Born charges, with the symmetry that the field leaves. Gaps are on a finer mesh through Γ. A hybrid's is for the r²SCAN+rVV10 structure, as PBEsol's gap there plus the hybrid's change from it on a coarse mesh. The dielectric-dependent hybrid is PBE0 with its share of exact exchange set to 1 over PBEsol's mean optical permittivity there.", "definitions": "Permittivities are relative and at fixed strain, for one domain with classical ions at 0 K, and have no part from moving walls, hopping defects or carriers. a, b and c are the conventional axes of the ideal rutile structure, as this cell deforms them. Where it shears them, values along a, b and c are along the three perpendicular directions that lie nearest to them. A mean is a third of the trace. A numerical range is for every force constant being 0.1 eV/Å² stiffer or softer, and a permittivity is given as over a value where a direction that carries a dipole is too flat to resolve. The permittivity between two fields is the change in electric displacement over the change in field, each applied to the relaxed cell. An axis's soft mode is the lowest transverse vibration that gives at least a tenth of the ions' permittivity along it, or else the one that gives most. Where several give about a tenth, a slight change in the forces can change which that is. A negative frequency is an imaginary one. A polar distortion is one that allows a polarisation which the ions on their ideal sites wouldn't, and may be only a dopant's off-centring. Shifts are from the nearest ideal sites, less the anions' mean shift. Their polarisation has no part from the electrons, and includes that of the atoms that move around a dopant or vacancy, which isn't ferroelectricity. Space groups hold within 0.012 Å, and coordinations are Hoppe's effective ones. A cell's framework is the bonds of the cations on Ti's sites, up to 1.3 times each one's mean length. The cell counts as its phase while it keeps most of the ideal framework's bonds, gains few others, and keeps roughly its shape, so it may be tilted, distorted, or rebuilt around a dopant.", "known_errors": ["Against measurements, where the first method is judged by marks that were set beforehand. In these checks alone, a cell with any polar distortion counts as having a 1/ε of 0, since none of the measured crystals is ferroelectric.", "1/ε of rutile, anatase, SnO₂ and GeO₂ at room temperature, in r²SCAN+rVV10, PBEsol and the LDA: 7 values are off by a mean 27%, 31% and 21%, or with signs −23%, −31% and −19% (mark 20%). That misses.", "1/ε of rutile, titanates and BaZrO₃ under 50 K, in r²SCAN+rVV10, PBEsol and the LDA: 6 values are off by a mean 32%, 49% and 31%, or with signs −27%, −49% and −2.7% (mark 20%). That misses.", "1/ε between undoped oxides or their axes, in r²SCAN+rVV10, PBEsol and the LDA: 20 changes are off by 23%, 24% and 26% of their mean size (mark 50%); the sign is right in 20, 20 and 20 of 20 (mark 80%). That passes. Scored again afterwards, with each polar cell's own permittivity: 20 changes are off by 24%, 26% and 26% of their mean size; the sign is right in 20, 19 and 20 of 20.", "1/ε with doping or alloying, in rutile, perovskites and MgO, where Al in rutile has only a sign, in r²SCAN+rVV10, PBEsol and the LDA: 7 changes are off by 132%, 122% and 136% of their mean size (mark 50%); the sign is right in 8, 5 and 7 of 10 (mark 80%). That misses. Scored again afterwards, with each polar cell's own permittivity: 7 changes are off by 62%, 72% and 63% of their mean size; the sign is right in 8, 6 and 7 of 10.", "SrTiO₃'s permittivity between ±1 MV/cm at room temperature, from a fit that is probably extrapolated, and which of two directions in rutile a field lowers more, in r²SCAN+rVV10, PBEsol and the LDA: 1 value is off by 39%, 54% and 17%, or with signs 39%, 54% and 17% (mark 30%); the sign is right in 1, 1 and 1 of 1 (mark 100%). That misses.", "Undoped oxides' soft modes at room temperature, in r²SCAN+rVV10, PBEsol and the LDA: 11 values are off by a mean 17%, 27% and 15%, or with signs −14%, −27% and −9% (mark 15%). That misses.", "Undoped oxides' lattice constants at room temperature, in r²SCAN+rVV10, PBEsol and the LDA: 12 values are off by a mean 0.2%, 0.3% and 1.2%, or with signs −0.2%, −0.3% and −1.2% (mark 0.5%). That passes.", "Undoped oxides' optical permittivity, which for the first method is PBEsol's on its structure, in r²SCAN+rVV10, PBEsol and the LDA: 7 values are off by a mean 15%, 16% and 15%, or with signs 15%, 16% and 15% (mark 10%). That misses.", "Undoped oxides' gaps, mostly optical ones, in HSE06, the dielectric-dependent hybrid, r²SCAN+rVV10, PBEsol and the LDA: 18 values are off by a mean 8%, 6%, 29%, 42% and 40%, or with signs −2.6%, 3.0%, −29%, −42% and −40% (mark 10%); 11 changes are off by 38%, 20%, 38%, 48% and 43% of their mean size (mark 50%); the sign is right in 10, 11, 10, 9 and 10 of 11 (mark 80%). That passes.", "Undoped rutile TiO₂ is much too soft here. Its permittivity in r²SCAN+rVV10 is about 270 along a and 440 along c, against a measured 90 and 167 at room temperature, and 115 and 251 at 4 K (Samara and Peercy). So it probably turns polar too readily with strain or dopants. In PBEsol even the stress-free crystal distorts, by its vibration at (½, ½, ¼), which the real one doesn't.", "A ferroelectric cell's permittivity is that of one frozen domain. So a dopant or strain that makes it more polar can lower it here, and yet raise it at room temperature, by bringing the Curie point nearer. No such permittivity has a check against measurements.", "A finer k-mesh moved a soft mode's force constant by up to 0.1 eV/Å² in rutile, anatase and SrTiO₃, which is about 3% of a permittivity of 100, and 30% of one of 1,000. Equivalent axes can differ by as much. Four cases were repeated whole on finer meshes, which moved their gaps by under 1%.", "In the first 63 repeats in Quantum ESPRESSO, with other potentials, PBEsol's 1/ε differed by a median 3%. Soft crystals differed more: KTaO₃'s permittivity was about 330 here and 2,500 there, and BaO's 109 and 75.", "A doped cell is one arrangement, and not an average over them. So the arrangement, and the cell's shape, can decide the sign of a change, and of a trend with the share.", "The learned potential slightly favours polar forms. Of the first 135 cells that were searched again from another seed, two ended lower, by 1 and 4 meV per formula unit. "], "doubts": ["Some of these results are doubtful; see the notes after them."], "mean_static_permittivity": {"LDA": 410}, "principal_static_permittivities": {"LDA": [247, 398, 580]}, "optical_permittivity_along_a_b_c": {"LDA": [6.93, 6.93, 8.23]}, "soft_mode_along_a_b_c_per_cm": {"LDA": [37, 37, 54]}, "its_share_of_the_ions'_permittivity": {"LDA": [0.21, 0.21, 0.62]}, "gap_eV": {"LDA": 1.91, "HSE06": 3.49, "dielectric-dependent hybrid": 3.18}, "dielectric-dependent_hybrid's_share_of_exact_exchange": 0.137, "space_group": {"r²SCAN+rVV10": "Cm, whose arrangement is itself polar", "PBEsol": "Cm, whose arrangement is itself polar", "LDA": "Cm, whose arrangement is itself polar"}, "a_b_c_A": {"LDA": [4.576, 4.576, 2.946]}, "angles_deg": {"LDA": [90.0, 90.0, 89.8]}, "volume_per_formula_unit_A3": {"LDA": 30.85}, "mean_polar_shift_of_Ti_along_a_b_c_A": {"LDA": [-0.006, -0.006, 0.011]}, "polarisation_of_the_ions'_shifts_by_formal_charges_uC_per_cm2": {"LDA": 2.7}, "changes": {"from": "rutile TiO₂, stress-free", "1000 over the mean static permittivity": {"LDA": -1.7, "methods_agree_on_the_sign": "yes"}, "the permittivity between fields of ±1 MV/cm along the most polarisable axis": {"LDA": 6.0, "methods_agree_on_the_sign": "no"}, "the gap, in eV": {"LDA": 0.07, "HSE06": 0.09, "dielectric-dependent hybrid": 0.18, "methods_agree_on_the_sign": "yes"}}, "notes_on_the_results": {"doubts": ["In r²SCAN+rVV10 and PBEsol a vibration that carries a dipole is so soft that the static permittivity along c (the most polarisable axis in PBEsol) is uncertain by more than 20%.", "The functionals differ more than twofold on the static permittivity along c (the most polarisable axis in PBEsol).", "In PBEsol a field of 1 MV/cm seems to switch the cell to another polarisation or form, which may even lie slightly lower, so the permittivity between the fields includes that jump, and may not be reversible.", "In r²SCAN+rVV10, PBEsol and the LDA the cell is polar, so its permittivity may be a frozen ferroelectric's, and far from that at room temperature."]}, "run_times": ["a search with the learned potential PET-MAD, 3 runs (48 atoms): 167 to 246 s each on 16 vCPUs (AMD EPYC, Intel Xeon).", "a search with the learned potential PET-MAD, 3 runs (48 atoms): 312 to 450 s each on 32 vCPUs (AMD EPYC).", "PBEsol relaxation in VASP, 19 runs (48 atoms): 86 to 1,264 s each on 32 vCPUs (AMD EPYC, Intel Xeon).", "PBEsol forces on displaced atoms in VASP, 21 runs (48 atoms): 1,204 to 4,765 s each on 32 vCPUs (AMD EPYC, Intel Xeon).", "r²SCAN+rVV10 relaxation in VASP, 5 runs (48 atoms): 651 to 2,007 s each on 32 vCPUs (AMD EPYC, Intel Xeon).", "PBEsol permittivity and Born charges by perturbation theory in VASP, 3 runs (48 atoms): 2,705 to 5,586 s each on 32 vCPUs (AMD EPYC, Intel Xeon).", "r²SCAN+rVV10 forces on displaced atoms in VASP, 14 runs (48 atoms): 569 to 1,928 s each on 32 vCPUs (AMD EPYC, Intel Xeon).", "r²SCAN+rVV10 relaxation under constant forces in VASP, 8 runs (48 atoms): 1,454 to 3,055 s each on 32 vCPUs (AMD EPYC, Intel Xeon).", "r²SCAN+rVV10 levels on a fine mesh in VASP (48 atoms): 1,750 s on 32 vCPUs (AMD EPYC).", "PBEsol relaxation under constant forces in VASP, 6 runs (48 atoms): 464 to 1,341 s each on 32 vCPUs (AMD EPYC, Intel Xeon).", "PBEsol levels on a fine mesh in VASP, 4 runs (48 atoms): 688 to 1,015 s each on 32 vCPUs (AMD EPYC, Intel Xeon).", "LDA relaxation in VASP, 4 runs (48 atoms): 246 to 1,324 s each on 32 vCPUs (AMD EPYC).", "LDA forces on displaced atoms in VASP, 7 runs (48 atoms): 313 to 2,174 s each on 32 vCPUs (AMD EPYC, Intel Xeon).", "LDA permittivity and Born charges by perturbation theory in VASP (48 atoms): 6,237 s on 32 vCPUs (Intel Xeon).", "LDA relaxation under constant forces in VASP, 2 runs (48 atoms): 839 to 1,227 s each on 32 vCPUs (AMD EPYC, Intel Xeon).", "LDA levels on a fine mesh in VASP (48 atoms): 842 s on 32 vCPUs (Intel Xeon).", "HSE06 single point in VASP, 3 runs (48 atoms): 1,596 to 2,073 s each on 32 vCPUs (AMD EPYC, Intel Xeon).", "dielectric-dependent hybrid single point in VASP (48 atoms): 1,705 s on 32 vCPUs (AMD EPYC)."]}